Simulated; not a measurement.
{"step": "the S vacancy + H₂ → 2 H on its cations", "site": "a vacancy of S", "place": "1.5 Å into the monolayer MoS₂ from interface 1, monolayer MoS₂ under amorphous SiO₂", "stack": "amorphous SiO₂ on monolayer MoS₂", "series": ["the reactions of one S vacancy (at S10, a vacancy of S) in a stack of amorphous SiO₂ on monolayer MoS₂, by the reagent"], "model": "The clean cell has 183 atoms and is 12.7 × 11.0 Å in the plane. It repeats 6 Å of monolayer MoS₂ and 16 Å of amorphous SiO₂, with no vacuum. The periodic stack alternates unstrained monolayer MoS₂ with amorphous SiO₂, whose outermost O atoms are 14 Å apart, across van der Waals gaps. The oxide's faces have 2.9 hydroxyl groups per nm². The oxide was melted and quenched alone, between flat walls, on the learned potential NEP89, and then annealed on the learned potential PET-MAD, while a restraint kept the film from polarising along the normal. This one was chosen from 8 that r²SCAN+rVV10 relaxed, by their energies, gaps, built-in fields and odd coordinations. r²SCAN+rVV10 aged it by keeping whichever of 84 local disturbances lowered it, and relaxed its atoms and its period. It is one model of many possible local structures.", "method": "Plane-wave PAW DFT in our DFT code, with waves that fade out about a cutoff of 510 eV and end at 561, the one k-point (¼, ¼, ¼) and 0.01 eV of Gaussian smearing. A model of springs sketched routes for this step, with its possible partners and the sides from which they meet. PET-MAD and another learned potential followed those, and proposed 3 routes. The meta-GGA r²SCAN took a single point at each one's top, and relaxed the ends of each, with all atoms free in a fixed lattice. It ran a climbing-image nudged elastic band of five inner images on 3 of them, and the one with about the lowest top is given, with a preference for the named bonds and for low ends. The screened hybrid HSE06 then relaxed that route's ends and band again. The values in the double range-separated hybrid HISS are single points on HSE06's structures. The values in the GGA RPBE are single points on r²SCAN's structures. In this stack r²SCAN has rVV10 and HSE06 has D3(BJ), and the others have no dispersion. The periodic images of each stage's fitted dipole are removed by this study's own model of layered dielectrics. In the model that corrects for periodic images, the sheet has its bulk crystal's permittivities over one layer's spacing, and a further 0.6 Å of vacuum, with smoothed edges, parts it from the insulator on each side. That width was fitted to the far atoms' potentials in 58 charged states of such stacks with glasses, and in five with h-BN. Every functional's start, top and end were solved with a search for lower electronic states. This is one step at one site of one model, and another mechanism can be lower. The energies have no vibrations, tunnelling or temperature.", "known_errors": "Against 10 measured activation energies of H₂'s reaction with dangling bonds and of the H's loss, with zero-point terms, HSE06 was 0.35 eV off on average (16% of their size). That missed our marks, but beat predicting no change between like cases. The others' mean misses were: HISS 0.36 eV (17%), r²SCAN 0.39 eV (18%). At the Si and Ge of a channel, its barriers counted from H₂ in the gas were on average 0.33 eV too low (21%), and its energies to free an H atom 0.48 eV too high (18%). Some of the measured barriers count from H₂ dissolved in the oxide, which could move that first error by 0.1 eV (6%) either way. Those are all in Si, SiGe, SiC or SiO₂, and no other material's, passivant's or step's energy was checked. In 162 cases drawn at random, a wider search from another seed found a top over 0.1 eV lower in r²SCAN for 11, by up to 1.05 eV (65% of its barrier). In 124 cases, VASP's r²SCAN barrier on the same structures differed by 0.01 eV on average (0.9%). A site alone was relaxed once from the clean stack's structure, with no search for lower forms. ", "notes": ["In HSE06 the top still has the start's bonds unstretched. They change between other images, where a top of their own wasn't climbed, and could be higher.", "In HSE06, HISS and r²SCAN the top is lower with more unpaired spins than the path had, and has that state's energy, without a relaxation of its own."], "conventions": "The reaction energy is the end's less the start's. Each is this route's own local minimum, with the reactants or the products side by side, and their lowest form can lie well under it. Atoms keep their numbers in the clean stack, but for added ones and the site's own H, which follow those, and z runs across the layers. Each near atom is given in one periodic image, so a bond may cross the cell's edge. An IAO charge is an atom's charge in our DFT code's intrinsic atomic orbitals.", "bonds_in_HSE06": {"broken": ["H184–H185"], "formed": ["Mo9–H184", "Mo20–H184", "Mo23–H185"]}, "barrier_eV": {"HSE06": 0.67, "HISS": 0.56, "r²SCAN": 0.77, "RPBE": 0.94}, "reverse_barrier_eV": {"HSE06": 1.05, "HISS": 0.86, "r²SCAN": 0.94, "RPBE": 0.81}, "reaction_energy_eV": {"HSE06": -0.38, "HISS": -0.3, "r²SCAN": -0.17, "RPBE": 0.13}, "eV over the neutral site alone and H₂ in the gas": {"start": {"HSE06": -0.17, "HISS": -0.05, "r²SCAN": -0.1, "RPBE": 0.09}, "top": {"HSE06": 0.5, "HISS": 0.51, "r²SCAN": 0.67, "RPBE": 1.03}, "end": {"HSE06": -0.55, "HISS": -0.35, "r²SCAN": -0.27, "RPBE": 0.22}}, "agreement_of_the_functionals": {"spread_of_the_barrier": "0.38 eV, or 57% of HSE06's barrier", "all_give_the_reaction_energy_one_sign": false}, "paths": {"HSE06": {"distance_along_it_angstrom": [0.0, 2.7, 5.71, 7.61, 10.14, 11.83, 13.28], "uncorrected_energy_eV": [0.0, 0.04, 0.08, 0.1, 0.73, -0.29, -0.38], "lengths_angstrom": {"Mo9–H184": [7.4, 6.46, 5.18, 4.08, 2.36, 1.68, 1.87], "Mo20–H184": [7.83, 6.48, 4.65, 4.03, 3.5, 2.86, 1.85], "Mo23–H185": [5.34, 4.51, 3.91, 3.55, 2.86, 1.87, 1.67], "H184–H185": [0.75, 0.75, 0.74, 0.74, 0.77, 1.66, 1.74]}}, "r²SCAN": {"distance_along_it_angstrom": [0.0, 0.93, 3.27, 5.21, 7.28, 9.1, 10.51], "uncorrected_energy_eV": [0.0, 0.01, 0.09, 0.1, 0.78, -0.15, -0.17], "lengths_angstrom": {"Mo9–H184": [6.3, 6.29, 5.07, 3.9, 2.3, 1.68, 1.88], "Mo20–H184": [6.23, 6.13, 4.63, 3.87, 3.44, 2.68, 1.84], "Mo23–H185": [4.42, 4.41, 3.71, 3.47, 2.8, 1.86, 1.69], "H184–H185": [0.75, 0.74, 0.74, 0.74, 0.77, 1.71, 1.7]}}}, "hydrogen's_vibrations_in_r²SCAN": {"moving_atoms_with_all_others_held": ["H184", "H185"], "harmonic_modes_per_cm": {"start": [53, 160, 206, 230, 273, 4371], "top": ["610i", 433, 489, 576, 861, 3804], "end": [569, 661, 919, 1147, 1269, 1876], "H₂ in the gas": [4437]}, "zero_point_energy_to_add_eV": {"barrier": {"H": 0.054, "D": 0.038}, "top_over_H₂_in_the_gas": {"H": 0.11, "D": 0.08}, "reverse_barrier": {"H": -0.017, "D": -0.012}, "reaction_energy": {"H": 0.071, "D": 0.05}}}, "rates": {"about": "Estimates as (kT/h) exp(−barrier/kT), with any zero-point term above, and with no entropy or tunnelling. They are for atoms that already lie as at that end, so the supply of a reactant isn't in them. A barrier under 0.15 eV has none, nor has a path with no top between its ends, or an end that is held or that lies over a dip. The isotope ratio is from the harmonic partition functions of the modes above. An error of 0.1 eV is a factor of 18 at 125 °C, and of 6 at 400 °C.", "forward at 125 °C": {"log10_per_second": {"HSE06": 3.8, "HISS": 5.1, "r²SCAN": 2.5, "RPBE": 0.3}, "spread_in_decades": 4.8, "rate_over_that_with_D_for_every_moving_H": 1.4}, "forward at 400 °C": {"log10_per_second": {"HSE06": 7.7, "HISS": 8.6, "r²SCAN": 7.0, "RPBE": 5.7}, "spread_in_decades": 2.9, "rate_over_that_with_D_for_every_moving_H": 1.5}, "reverse at 125 °C": {"log10_per_second": {"HSE06": -0.2, "HISS": 2.2, "r²SCAN": 1.2, "RPBE": 2.9}, "spread_in_decades": 3.1, "rate_over_that_with_D_for_every_moving_H": 1.0}, "reverse at 400 °C": {"log10_per_second": {"HSE06": 5.4, "HISS": 6.8, "r²SCAN": 6.2, "RPBE": 7.2}, "spread_in_decades": 1.8, "rate_over_that_with_D_for_every_moving_H": 1.0}}, "electrons_in_HSE06": {"gap of monolayer MoS₂, eV": 2.12, "start": {"iao_charges": {"H184": 0.01, "H185": -0.01, "Mo23": 0.37, "Mo9": 0.38, "Mo20": 0.38}, "localised orbitals over the valence edge of monolayer MoS₂": [{"eV": -0.92, "spin": "both", "filling": 1.0, "largest_shares": {"Mo20": 0.09, "Mo9": 0.06, "Mo23": 0.06, "Mo42": 0.05}}, {"eV": -0.18, "spin": "both", "filling": 1.0, "largest_shares": {"Mo9": 0.1, "Mo20": 0.1, "Mo23": 0.09, "Mo29": 0.04}}, {"eV": 1.78, "spin": "both", "filling": 0.0, "largest_shares": {"Mo20": 0.26, "Mo23": 0.2, "Mo9": 0.11}}]}, "top": {"iao_charges": {"H184": 0.04, "H185": -0.02, "Mo23": 0.37, "Mo9": 0.41, "Mo20": 0.37}, "hirshfeld_spins": {"Mo23": 0.52, "Mo20": -0.52}, "localised orbitals over the valence edge of monolayer MoS₂": [{"eV": 0.29, "spin": "up", "filling": 1.0, "largest_shares": {"Mo23": 0.3, "Mo20": 0.06, "H185": 0.06}}, {"eV": 0.3, "spin": "down", "filling": 1.0, "largest_shares": {"Mo20": 0.29, "Mo23": 0.06, "H185": 0.06, "S21": 0.05}}, {"eV": 1.84, "spin": "down", "filling": 0.0, "largest_shares": {"Mo9": 0.17, "Mo23": 0.17, "Mo20": 0.13, "H185": 0.05}}]}, "end": {"iao_charges": {"H184": -0.16, "H185": -0.11, "Mo23": 0.35, "Mo9": 0.46, "Mo20": 0.45}, "localised orbitals over the valence edge of monolayer MoS₂": [{"eV": -0.33, "spin": "both", "filling": 1.0, "largest_shares": {"Mo23": 0.08, "Mo12": 0.06, "Mo35": 0.06, "Mo20": 0.06}}, {"eV": -0.22, "spin": "both", "filling": 1.0, "largest_shares": {"Mo23": 0.08, "Mo9": 0.06, "Mo12": 0.06, "Mo35": 0.05}}, {"eV": 1.7, "spin": "both", "filling": 0.0, "largest_shares": {"Mo9": 0.24, "Mo20": 0.23, "H184": 0.06, "Mo23": 0.05}}]}}, "ends_in_HSE06": {"start": [{"atom": "H184", "bonds_angstrom": {"H185": 0.748}}, {"atom": "H185", "bonds_angstrom": {"H184": 0.748}}, {"atom": "Mo23", "bonds_angstrom": {"S11": 2.355, "S25": 2.373, "S14": 2.377, "S24": 2.381, "S13": 2.384}}, {"atom": "Mo9", "bonds_angstrom": {"S11": 2.356, "S4": 2.37, "S3": 2.373, "S5": 2.376, "S2": 2.383}}, {"atom": "Mo20", "bonds_angstrom": {"S11": 2.356, "S7": 2.371, "S22": 2.373, "S8": 2.374, "S21": 2.383}}], "end": [{"atom": "H184", "bonds_angstrom": {"Mo20": 1.85, "Mo9": 1.87}, "bond_angles_degrees": [109.5]}, {"atom": "H185", "bonds_angstrom": {"Mo23": 1.674}}, {"atom": "Mo23", "bonds_angstrom": {"H185": 1.674, "S24": 2.381, "S13": 2.382, "S14": 2.386, "S25": 2.388, "S11": 2.405}}, {"atom": "Mo9", "bonds_angstrom": {"H184": 1.87, "S3": 2.351, "S11": 2.365, "S2": 2.369, "S4": 2.386, "S5": 2.423}}, {"atom": "Mo20", "bonds_angstrom": {"H184": 1.85, "S8": 2.348, "S7": 2.359, "S11": 2.37, "S21": 2.4, "S22": 2.419}}]}, "near_atoms_in_HSE06_angstrom": {"start": {"H185": [-0.76, 4.87, 2.37], "H184": [-0.75, 4.67, 3.09], "Mo9": [-1.22, -0.7, -1.98], "Mo20": [1.86, -0.69, -1.99], "Mo23": [0.32, 1.97, -1.98], "S2": [-1.23, -2.48, -0.41], "S4": [-2.77, 0.2, -0.43], "S7": [1.86, -2.47, -0.42], "S13": [-1.23, 2.87, -0.41], "S21": [3.41, 0.2, -0.41], "S11": [0.32, 0.19, -3.53], "S24": [1.87, 2.87, -0.41], "Mo6": [0.32, -3.43, -1.94], "Mo12": [-2.82, 2.01, -1.95], "S3": [-1.28, -2.53, -3.48], "S5": [-2.84, 0.17, -3.49], "Mo35": [3.46, 2.0, -1.95], "S8": [1.92, -2.53, -3.49], "S14": [-1.24, 2.94, -3.49], "Mo1": [-2.84, -3.47, -1.91], "Mo41": [-4.42, -0.73, -1.92], "S25": [1.88, 2.94, -3.49], "S22": [3.49, 0.17, -3.49], "Mo17": [3.48, -3.46, -1.92], "Mo26": [-1.26, 4.76, -1.92], "S27": [0.32, -5.28, -0.4], "Mo32": [5.07, -0.73, -1.92], "Mo38": [1.9, 4.75, -1.92], "H177": [-2.74, 4.22, 2.63], "O93": [-3.65, 4.04, 2.89], "O128": [-0.41, 3.39, 5.49]}, "top, those over 0.1 Å from the start": {"H185": [0.0, 0.0, 0.0], "H184": [-0.56, -0.3, 0.43], "Mo9": [-1.22, -0.69, -1.8], "S2": [-1.27, -2.59, -0.34], "S4": [-2.89, 0.22, -0.37], "S3": [-1.28, -2.48, -3.38], "S5": [-2.79, 0.15, -3.39], "H177": [-2.91, 4.09, 2.27]}, "end, those over 0.1 Å from the start": {"H185": [0.24, 1.05, -0.68], "H184": [0.3, -0.67, -0.85], "Mo9": [-1.24, -0.77, -1.91], "Mo20": [1.8, -0.78, -1.92], "Mo23": [0.27, 2.12, -1.97], "S2": [-1.28, -2.56, -0.36], "S7": [1.83, -2.56, -0.37], "S13": [-1.29, 2.96, -0.39], "S14": [-1.36, 2.97, -3.49], "H177": [-2.87, 4.08, 2.3]}}, "other_routes_in_r²SCAN": ["Its top lies 0.05 eV over the given one's.", "Its top lies 0.05 eV over the given one's."], "run_times": ["r²SCAN relaxation in our DFT code (183 atoms): 63 s on 16 vCPUs (AMD EPYC).", "r²SCAN single point with a search for lower states in our DFT code, 6 runs (182 to 184 atoms): 199 to 828 s each on 16 vCPUs (AMD EPYC, Intel Xeon).", "sketches of the reaction's routes from a model of springs: 4 s on 2 vCPUs (Intel Xeon).", "searches for saddles and their ends with a learned potential, and not DFT (184 atoms): 48 s on one shared H100.", "r²SCAN single point in our DFT code, 3 runs (184 atoms): 47 to 112 s each on 16 vCPUs (Intel Xeon, Intel Xeon 6975P-C).", "r²SCAN relaxation of a reaction's end in our DFT code, 7 runs (182 to 184 atoms): 87 to 381 s each on 16 vCPUs (AMD EPYC, AMD EPYC 9755, Intel Xeon, Intel Xeon 6975P-C).", "search of the reaction's routes with the learned potential PET-MAD (184 atoms): 569 s on 16 vCPUs (AMD EPYC).", "r²SCAN elastic band in our DFT code, 3 runs (184 atoms): 798 to 1,598 s each on 16 vCPUs (AMD EPYC, AMD EPYC 9755, Intel Xeon 6975P-C).", "HSE06 relaxation in our DFT code (183 atoms): 453 s on 16 vCPUs (AMD EPYC).", "HSE06 single point with a search for lower states in our DFT code, 5 runs (182 to 184 atoms): 909 to 5,657 s each on 16 vCPUs (AMD EPYC, Intel Xeon, Intel Xeon Platinum 8488C).", "HSE06 relaxation of a reaction's end in our DFT code, 3 runs (182 to 184 atoms): 336 to 2,229 s each on 16 vCPUs (Intel Xeon).", "HSE06 elastic band in our DFT code (184 atoms): 12,339 s on 16 vCPUs (Intel Xeon).", "HSE06 single point with a search for lower states in our DFT code (184 atoms): 52 s on one H100.", "HISS single point with a search for lower states in our DFT code, 6 runs (182 to 184 atoms): 1,029 to 5,700 s each on 16 vCPUs (AMD EPYC, Intel Xeon).", "RPBE single point with a search for lower states in our DFT code, 6 runs (182 to 184 atoms): 67 to 453 s each on 16 vCPUs (AMD EPYC 9R45, Intel Xeon).", "r²SCAN displacements of hydrogen in our DFT code, 3 runs (184 atoms): 212 to 610 s each on 16 vCPUs (AMD EPYC, Intel Xeon)."]}